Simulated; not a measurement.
{"formula": "Sr2YSbO6", "space_group": "P2_1/c", "property": "point defect", "of": {"defect": "Mg on Y's site"}, "method": {"name": "HSE06 supercell at one k-point, with the atoms held where r²SCAN left them after a search in PBEsol, and corrected for its size", "program": "VASP 6.6.1, with our DFT code for the band gap and the permittivities, and pydefect 0.10.1 for the correction", "known_error": "Only two deep acceptors' levels were checked, which were 0.06 and 0.13 eV deeper than measured; it binds localised holes less deeply than our study in r²SCAN, by up to 2 eV in the widest gaps."}, "notes": ["Charges from +3 to −1 were calculated, in a supercell of 80 atoms whose images lie 11.6 Å apart. There, at one mean-value k-point, away from Γ, VASP relaxed 17 defect structures with PBEsol, and then, with r²SCAN, the best at each charge that the defect held. A relaxation stops, often at its first step in the second functional, once it is predicted to gain under 4 meV more in the first or 8 meV in the second, and that gain is counted. One that runs out of steps may have up to 50 meV left. The size correction (after Kumagai and Oba) uses a static permittivity of 15.4 to 17.5 by axis.", "VASP then ran HSE06 on four of the defect's structures and on the perfect cell, with the atoms held. Those are the states that were stable in r²SCAN or might become so, and the hybrid hasn't tested any other charge. The valence-band top is the perfect cell's highest level, moved by r²SCAN's step from its k-point to the true top, and the gap of 5.8 eV is HSE06's by our DFT code. These values leave out spin–orbit coupling, which hardly changes the ground state's gap.", "This Mg has no valence electron left to give once the defect's charge is −1, so at +1 the further holes are on the host's atoms. Only the nearest neighbours are listed, so longer bonds may be left out.", "The remaining notes are on the crystal's structure and ground state.", "The gap in r²SCAN is typically 20 to 30% too narrow, by our tests."], "caution": "Some of these results are doubtful; see the notes after them.", "values": {"host_band_gap_eV": 5.77, "stable_charges": null, "transition_levels": [{"charges": "+2/+1", "above_valence_band_eV": null, "below_conduction_band_eV": null}, {"charges": "+1/-1", "above_valence_band_eV": null, "below_conduction_band_eV": null}]}, "structure": {"cell": {"a": 5.814, "b": 5.865, "c": 10.07, "beta": 125.03}, "sites": [["Sr", "4e", 0.2583, 0.0328, 0.7505], ["Y", "2a", 0, 0, 0], ["Sb", "2d", 0.5, 0, 0.5], ["O", "4e", 0.1893, 0.0201, 0.2651], ["O", "4e", 0.2683, 0.7008, 0.039], ["O", "4e", 0.3438, 0.228, 0.0414]], "relaxed_in": "r²SCAN", "starting_structure": "a calculated one from the Materials Project"}, "ground_state": {"method": "r²SCAN", "program": "our DFT code", "energy_above_hull_meV_per_atom": 0, "magnetic_order": "none"}, "notes_on_the_results": {"notes": ["The study in r²SCAN has these doubts. The closed shell at a charge of +1 came out unstable beside a stable open one, from whose structure it wasn't started. So a lower form or spin of it may have been missed, and its energy and levels aren't settled. By this method a hole also traps itself in the perfect crystal, by 0.66 eV, so no more than the rest of its depth binds it to the defect. The hybrid ran only on its structures, so a level beside a charge of +1 isn't settled here either.", "As the Fermi level rises through the gap, the defect's charge seems to go from +2 to +1, then −1. (+2/+1) isn't settled, and came out 0.70 eV above the valence-band top and 5.07 eV below the conduction-band bottom. (+1/−1) isn't settled, and came out 0.98 eV above the valence-band top and 4.79 eV below the conduction-band bottom. It takes more than one electron at once (negative U), and there the charge 0 lies 0.30 eV higher.", "Counting from the valence-band top, the study from r²SCAN's energies, in the same gap, has (+2/0) unsettled at 0.76 eV; (0/−1) at 1.13 eV. That study's energy at a charge of 0 isn't plain r²SCAN's, whose self-interaction tends to spread a carrier. The trapped hole's energy is taken from its orbital, as calculated in the same structure without that carrier. Not all of that study's levels are settled.", "At a charge of −1, it has 6 O at 2.17 Å, where Y had 6 O at 2.23 Å. At a charge of +1, it has 6 O at 1.98 to 2.25 Å, where Y had 6 O at 2.23 Å, and lies 0.3 Å off the site, and one O atom has moved 1.4 Å off its site, and two O have formed a bond of 1.53 Å. At a charge of +2, with one unpaired electron and 78% of the atoms' spin on two O, it has 6 O at 1.92 to 2.38 Å, where Y had 6 O at 2.23 Å, and lies 0.4 Å off the site, and one O atom has moved 1.6 Å off its site, and two O have formed a bond of 1.44 Å.", "At a charge of +1, HSE06 leaves a force of 1.2 eV/Å, net of any in the perfect cell, on an atom, so that state might gain up to some tenths of an eV by relaxing. With self-interaction taken out, the study in r²SCAN traps a hole 1.13 eV from the valence-band top, at a charge of 0. Methods can differ by half an eV or more on such a carrier, even on one structure.", "HSE06 often makes so wide a gap too narrow, by a few tenths of an eV or, in the widest, by over 2 eV, so levels may lie further from one edge or both than is given, and one just inside the true gap may be missed.", "The remaining notes are on the crystal's structure and ground state.", "Learned potentials relaxed some other structures of this formula and put them higher, and DFT didn't calculate them, so one may still be lower."]}, "run_times": {"this_property": ["Our DFT code, r²SCAN single point (20 atoms, 36 k-points): 12 s on 4 vCPUs (AMD EPYC).", "Our DFT code, HSE06 single point with band energies (20 atoms, 24 k-points, bands at 4 k-points): 97 s on 16 vCPUs (AMD EPYC).", "Our DFT code, r²SCAN single point with band energies (20 atoms, 64 k-points, bands at 4 k-points): 16 s on 4 vCPUs (AMD EPYC).", "Our DFT code, r²SCAN DFPT Γ-point phonons, permittivity and Born charges with their ground state (20 atoms, 36 k-points, further k-points of its own for the field's response): 40 s on 16 vCPUs (AMD EPYC).", "pydefect, finite-size charge corrections, 25 runs: 2 to 4 s each on 4 vCPUs, summing to 68 s.", "Its runs, timed or not, include those on the perfect crystal, and the semilocal search for the defect's structures."]}}